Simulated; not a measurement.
{"formula": "Li4SrBi2", "space_group": "R-3m", "property": "phonon spectrum", "method": {"name": "harmonic phonons by finite displacements in r²SCAN", "program": "The DFT code for the forces and phonopy 4.13 for the interpolation, with our own scripts for the force constants and sums", "known_error": "In our tests of r²SCAN on insulators without moments, the highest optical frequency at Γ, without any longitudinal shift, was typically 1.3% from the measured one (91 crystals) and the entropy at 298 K 1.2% (62), with nine in ten within about 6 and 4%, but one soft polar mode was 30% too low."}, "notes": ["The force constants are from frozen waves at 4 distinct wavevectors, on a superlattice that is at least 9 Å across.", "The LO–TO splitting is from Born charges and ε∞ found by perturbation theory with r²SCAN.", "The optical frequencies at Γ are without the shift of the longitudinal modes.", "On a superlattice under 10 Å across the displacements may be off by 5% or more, since it has few of the long waves on which they rest.", "The sums over the modes are given whether or not the crystal survives to each temperature, and leave out anharmonicity and thermal expansion.", "An instability between the calculated wavevectors could be missed, as could a weak one to a uniform strain.", "The Debye temperature is that of a Debye spectrum with the same mean frequency, and can lie far from the usual one, which rests on the sound waves.", "The dispersion's lines are in the reciprocal axes of the conventional cell, and run from Γ up to the wave that doubles the primitive cell. A point with * is interpolated, which is least sure for the lowest branches, and can make a real mode imaginary. At ζ = 0 the longitudinal modes have their shift for that direction. On a superlattice under 10 Å across, a low mode with * can be off by half or more, as one was in our test of HfVGe.", "Wavevectors q are in the reciprocal axes of the conventional cell.", "The vibrations are calculated without spin–orbit coupling, which can shift them with such heavy atoms.", "The remaining notes are on the crystal's structure and ground state.", "Without spin–orbit coupling, the gap in r²SCAN of a compound of Pb, Bi or Po can be far wider than the real one, as it is in PbTe and Bi₂Te₃.", "With spin–orbit coupling a gap in r²SCAN is usually too narrow, so it needn't be nearer the real one than the gap without."], "values": {"has_imaginary_modes": false, "highest_frequency_cm-1": 388, "optical_frequencies_at_gamma_cm-1": [49, 49, 72, 86, 86, 96, 170, 186, 209, 209, 251, 251, 311, 323, 362, 362, 364, 364], "highest_longitudinal_frequency_at_gamma_cm-1": 372, "frequencies_at_zone_boundary_cm-1": {"q = (0, 0, 3/2)": [29, 29, 40, 40, 54, 58, 87, 87, 128, 161, 192, 209, 209, 250, 250, 314, 333, 362, 362, 364, 364], "q = (1/2, 0, 1/2)": [48, 57, 62, 63, 82, 83, 85, 85, 104, 144, 180, 194, 240, 246, 262, 295, 308, 361, 365, 378, 388], "q = (0, 1/2, 1)": [51, 52, 59, 60, 78, 82, 84, 86, 102, 167, 169, 194, 239, 247, 265, 298, 311, 361, 366, 386, 387]}, "dispersion_cm-1": {"(ζ, 0, 0)": {"ζ = 0": [0, 0, 0, 49, 49, 72, 86, 95, 96, 170, 186, 209, 235, 251, 251, 311, 323, 362, 364, 364, 372], "ζ = 3/8*": [47, 53, 60, 60, 77, 79, 84, 89, 104, 150, 178, 196, 239, 246, 262, 299, 310, 362, 365, 379, 383], "ζ = 3/4*": [42, 45, 54, 59, 66, 72, 85, 90, 102, 160, 177, 202, 239, 248, 258, 308, 313, 362, 366, 373, 376], "ζ = 9/8*": [31, 34, 46, 48, 53, 67, 86, 87, 114, 163, 183, 206, 229, 249, 253, 312, 325, 362, 364, 367, 369], "ζ = 3/2": [51, 52, 59, 60, 78, 82, 84, 86, 102, 167, 169, 194, 239, 247, 265, 298, 311, 361, 366, 386, 387]}, "(ζ, ζ, 0)": {"ζ = 0": [0, 0, 0, 49, 49, 72, 86, 95, 96, 170, 186, 209, 235, 251, 251, 311, 323, 362, 364, 364, 372], "ζ = 1/6*": [41, 47, 58, 62, 70, 71, 83, 95, 100, 155, 178, 206, 224, 248, 269, 306, 309, 365, 365, 374, 377], "ζ = 1/4*": [50, 57, 62, 67, 75, 81, 82, 93, 101, 150, 179, 210, 213, 240, 283, 298, 299, 366, 367, 381, 382], "ζ = 1/3*": [51, 53, 68, 72, 78, 81, 82, 89, 99, 156, 180, 210, 211, 236, 292, 294, 295, 366, 369, 384, 384], "ζ = 1/2": [51, 52, 59, 60, 78, 82, 84, 86, 102, 167, 169, 194, 239, 247, 265, 298, 311, 361, 366, 386, 387]}, "(0, 0, ζ)": {"ζ = 0": [0, 0, 0, 49, 49, 72, 86, 86, 129, 170, 186, 209, 209, 251, 251, 311, 337, 362, 362, 364, 364], "ζ = 3/8*": [9, 9, 17, 48, 48, 71, 86, 86, 129, 168, 187, 209, 209, 251, 251, 311, 336, 362, 362, 364, 364], "ζ = 3/4*": [18, 18, 32, 46, 46, 69, 86, 86, 128, 165, 189, 209, 209, 251, 251, 312, 335, 362, 362, 364, 364], "ζ = 9/8*": [25, 25, 42, 42, 45, 64, 87, 87, 128, 162, 191, 209, 209, 250, 250, 313, 334, 362, 362, 364, 364], "ζ = 3/2": [29, 29, 40, 40, 54, 58, 87, 87, 128, 161, 192, 209, 209, 250, 250, 314, 333, 362, 362, 364, 364]}}, "density_of_states": {"bin_width_cm-1": 20, "percent_of_modes": [0, 2, 13, 12, 12, 4, 0, 3, 6, 2, 4, 5, 4, 3, 4, 6, 0, 0, 14, 5]}, "mean_frequency_cm-1": 191, "mean_frequency_by_element_cm-1": {"Li": 278, "Sr": 93, "Bi": 67}, "debye_temperature_of_the_mean_frequency_K": 367, "widest_gap_cm-1": 24, "branch_groups": [{"branches": 9, "range_cm-1": [0, 129], "kinetic_energy_percent": {"Bi": 66, "Sr": 31}}, {"branches": 8, "range_cm-1": [144, 337], "kinetic_energy_percent": {"Li": 96}}, {"branches": 4, "range_cm-1": [361, 388], "kinetic_energy_percent": {"Li": 99}}], "zero_point_energy_meV_per_atom": 35.6, "vibrational_free_energy_meV_per_atom": {"50 K": 35, "100 K": 30, "200 K": 9, "298 K": -22, "600 K": -158, "1000 K": -397}, "vibrational_entropy_J_per_K_mol_atoms": {"50 K": 5.5, "100 K": 13.3, "200 K": 25.6, "298 K": 34.3, "600 K": 50.9, "1000 K": 63.4}, "isochoric_heat_capacity_J_per_K_mol_atoms": {"50 K": 8.4, "100 K": 14.5, "200 K": 20.6, "298 K": 22.7, "600 K": 24.4, "1000 K": 24.7}, "isochoric_specific_heat_at_298_K_J_per_g_K": 0.298, "mean_on_site_force_constant_N_per_m": {"Li": 34, "Sr": 50, "Bi": 69}, "rms_displacement_along_one_axis_at_298_K_Å": {"Li": 0.158, "Sr": 0.118, "Bi": 0.106}, "rms_displacement_along_one_axis_at_0_K_Å": {"Li": 0.1, "Sr": 0.048, "Bi": 0.037}, "rms_displacement_by_axis_at_298_K_Å": {"Li": {"c": 0.185, "perpendicular to c": 0.143}, "Sr": {"c": 0.105, "perpendicular to c": 0.124}, "Bi": {"c": 0.115, "perpendicular to c": 0.101}}}, "structure": {"cell": {"a": 4.812, "c": 25.77}, "sites": [["Li", "6c", 0, 0, 0.1366], ["Li", "6c", 0, 0, 0.4286], ["Sr", "3a", 0, 0, 0], ["Bi", "6c", 0, 0, 0.2488]], "relaxed_in": "r²SCAN", "starting_structure": "a calculated one, made by putting other elements into a structure from the Materials Project or the Crystallography Open Database and relaxing it with the learned potential PET-OMat"}, "ground_state": {"method": "r²SCAN", "program": "dft", "energy_above_hull_meV_per_atom": 0, "magnetic_order": "none"}, "notes_on_the_results": {"notes": ["The zone's boundary is listed only where a wave doubles the cell. The softest mode there has 77% of its kinetic energy on Bi and 20% on Sr, and moves the atoms mostly perpendicular to c. Sr moves furthest."]}, "run_times": {"this_property": ["r²SCAN single point (7 atoms, 392 k-points): 17 s on 4 vCPUs (Intel Xeon).", "r²SCAN single point, 28 runs: from 9 s (7 atoms, 392 k-points) to 48 s (14 atoms, 196 k-points) on 16 vCPUs, summing to 12 min.", "r²SCAN DFPT permittivity and Born charges with their ground state (7 atoms, 196 k-points, 9×9×9 k-mesh for the density and further k-points of its own for the field's response): 46 s on 16 vCPUs (Intel Xeon).", "phonopy, phonon spectrum and thermal properties from given force constants (7 atoms): 2 s on 4 vCPUs (Intel Xeon).", "phonopy, phonon density of states from given force constants (7 atoms): 1 s on 4 vCPUs (Intel Xeon).", "phonopy, phonon dispersion from given force constants (7 atoms): 1 s on 4 vCPUs (Intel Xeon).", "Together these used 3.5 vCPU-hours."]}}